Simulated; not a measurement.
{"formula": "CsRb2CrF6", "space_group": "P-1", "property": "Bader charges", "method": {"name": "r²SCAN+U (U = 1 eV on Cr), with Bader's analysis of the density", "program": "our DFT code", "known_error": "In our tests on over 100 crystals, our DFT code's and VASP's mean charges of an element differed by 0.01 e in the median, and by about 0.3 e at most, in perchlorates, where our DFT code's match a calculation with all the electrons."}, "notes": ["A Bader charge is not an oxidation state: in a salt it's usually smaller, and in an alloy it also counts how the atoms share the space.", "Our own script averages the atoms' charges, and gives any maximum of the density on a bond between two like atoms of a non-metal or metalloid to those atoms.", "The remaining notes are on the crystal's structure and ground state.", "In our tests on five chlorides and bromides, the gap in r²SCAN with a U was up to 1.5 eV too narrow. We have tested no fluoride, whose gap may be several eV too narrow.", "r²SCAN+U can choose the wrong magnetic order, or give one to a crystal that really has none."], "caution": "The crystal's structure or ground state is in some doubt; see the notes after the results.", "structure": {"cell": {"a": 6.204, "b": 6.449, "c": 6.498, "alpha": 63.48, "beta": 62.9, "gamma": 62.19}, "sites": [["Cs", "1a", 0, 0, 0], ["Rb", "2i", 0.2467, 0.2593, 0.2716], ["Cr", "1h", 0.5, 0.5, 0.5], ["F", "2i", 0.2257, 0.366, 0.6572], ["F", "2i", 0.2696, 0.7893, 0.6016], ["F", "2i", 0.4121, 0.6505, 0.2052]], "relaxed_in": "r²SCAN+U (U = 1 eV on Cr)", "starting_structure": "a calculated one from the Alexandria database"}, "values": {"mean_charges_e": {"Cs": 0.92, "Rb": 0.91, "Cr": 2.05, "F": -0.8}, "mean_basin_volumes_Å3": {"Cs": 34.5, "Rb": 27.0, "Cr": 7.5, "F": 16.3}}, "ground_state": {"method": "r²SCAN+U", "program": "our DFT code", "energy_above_hull_meV_per_atom": 36, "magnetic_order": "ferromagnetic", "kind_of_order_is_decided_in_this_method": false}, "notes_on_the_results": {"notes": ["The remaining notes are on the crystal's structure and ground state.", "The magnetic order is undecided, since the lowest states are too close to rank with confidence.", "The gap depends on the order: in r²SCAN+U and on the same k-points, another state, with opposed spins and no net moment, has a gap that is 0.09 eV wider."]}, "run_times": {"this_property": ["Our DFT code, r²SCAN+U single point with Bader charges (10 atoms, 6×6×6 k-mesh, spin-polarised): 45 s on 16 vCPUs (Intel Xeon)."]}}